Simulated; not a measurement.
{"film": "amorphous Ge₂As₃Se₅", "guest": "Ba", "method": "Plane-wave PAW DFT in our DFT code, at Γ, in fixed periodic cells with one added atom of the guest. Many starts were proposed by a learned potential, and r²SCAN found every structure here, with a cutoff of 330 eV, coarse grids and a held total spin. Energies are single points at those structures, with a free spin and the program's search for lower electronic states, in r²SCAN, r²SCAN+rVV10 and PBEsol at 570 eV, and in HSE06 and DD-PBE0 at 510 eV. (The cutoffs are smooth, and the program's warnings quote their upper ends, 10% higher.) Another method may prefer another site, spin or path than r²SCAN's. DD-PBE0 is PBE0 with 1/ε∞ of exact exchange, here 0.14. A full shell with a wide gap was tested for a magnetic state only in r²SCAN. There is no spin–orbit coupling, and no thermal or zero-point term. A cell's highest filled and lowest empty Kohn–Sham levels are given where they lie at the guest, shifted for its images, which can put them outside the gap.", "cells": "The film is modelled by 6 periodic cells, with no surface, which were chosen from 10 for a low energy and a wide gap. First a learned NEP potential quenched them from the melt at a median rate of about 0.5 K/ps under 0.3 GPa, and the learned PET-MAD-S 1.6 annealed those. r²SCAN, in an earlier build of our DFT code, then aged each by keeping whichever of over 100 local disturbances lowered it, and r²SCAN+rVV10 relaxed it to zero stress. This record uses 2 of them.", "check_against_measurements": "We found no measured energy of solution or charge level to check these against. In As₂Se₃, cells with Cu, Ag or Au are stablest at −1 at mid-gap, while tracers of all three drift as about +1 in the real glass. In HSE06, +1 lies under 0.1 eV higher (4% of the gap or less). The guest's Bader charge is nearly the same at both, so the glass holds the two further electrons. Ten ions' bonds in silica, two silicate glasses and As₂Se₃ were a mean of 3.7% from those in X-ray absorption, and mostly too long, which missed our mark of 3%. The measured ions have compensating charges nearby, which these lack, and six are in a glass of another composition.", "known_errors": "Cells scatter by a median 0.14 eV, and in 10 trials another seed's first search moved the stablest energy by a mean of 0.15 eV (each about 6% of a typical one), and at worst by 0.65 eV. In cells four times as large, 9 energies at charge +1 moved by a mean of 0.02 eV (about 1%), 16 at +2 by 0.10 eV (2%), and 10 at higher charges by 0.25 eV (5%), and at worst by 0.53 eV. About a tenth of charged sites have a potential that is centred away from the guest, and can be further off. VASP's r²SCAN, at the same structures, differed from 21 energies of solution by a mean of 0.04 eV (1.5%). A search twice as hard found a site over 0.1 eV lower for 16 of 81 charges, and ended that much higher for 3. Real films have rarer and deeper sites, and other defects, than a few small cells do, and their density may differ.", "film_alone": {"atoms_in_a_cell": {"As": 30, "Ge": 20, "Se": 50}, "density_g_per_cm3": 4.48, "r²SCAN_permittivity_at_Γ_as_a_median_of_three_cells": {"static": 9.21, "optical": 6.99}, "gap_at_Γ_eV": {"r²SCAN": 1.32, "r²SCAN+rVV10": 1.31, "PBEsol": 1.06, "HSE06": 1.78, "DD-PBE0": 1.85}, "flaws_summed_over_these_cells": {"As with 4 bonds": 1, "Ge with 3 bonds": 2, "Ge with 2 bonds": 2, "Se with 3 bonds": 3, "Se with 1 bonds": 2}}, "definitions": "An energy of solution is that of moving one atom from its own crystal (bcc Ba, relaxed in each semilocal method on a dense mesh), or from the vacuum, to the lowest site found in a cell. Any electrons go to or from the middle of that method's gap. A real contact sets another Fermi level, and each eV higher adds the charge × 1 eV, so a negative energy needn't mean that the metal dissolves. A charge is the whole cell's, and needn't be the guest's oxidation state. Its images are corrected by Kumagai and Oba's scheme. Charges from 0 to +2 were tried. A learned potential relaxed over 100 starts in a cell, in its voids and its bonds, and at each charge r²SCAN relaxed the lowest few and some others. The guest replaces no atom, so a slow reaction with the film could end lower. A charge has values only if r²SCAN leaves no loose electron, hole or spin in the film in at least half of the cells, though the film's own bonds may take up or give a pair of electrons. A level under 0 or over the gap lies in a band. Two of the film's atoms count as bonded up to 0.33 Å over their covalent radii's sum, unless both are Si, Ge, B or P and they share two or more N, O or C neighbours. A bond is listed as broken or made only if their distance also changes by over 0.5 Å, and a metal's contacts with metals, Si or Ge aren't listed.", "stablest_charge_at_mid-gap": {"r²SCAN": "0", "r²SCAN+rVV10": "0", "PBEsol": "0", "HSE06": "0", "DD-PBE0": "0"}, "its_mean_energy_of_solution_eV": {"from_its_crystal": {"r²SCAN": -4.38, "r²SCAN+rVV10": -4.63, "PBEsol": -4.11}, "from_the_free_atom": {"r²SCAN": -6.39, "r²SCAN+rVV10": -6.83, "PBEsol": -6.23, "HSE06": -5.86, "DD-PBE0": -5.77}}, "references'_moments_μB": {"an_atom_of_its_crystal": {"r²SCAN": 0.0, "r²SCAN+rVV10": 0.1, "PBEsol": 0.0}}, "mean_charge_levels_over_the_valence_edge_eV": {"r²SCAN": {"+2/0": 0.31}, "r²SCAN+rVV10": {"+2/0": 0.3}, "PBEsol": {"+2/0": 0.23}, "HSE06": {"+2/0": 0.6}, "DD-PBE0": {"+2/0": 0.6}}, "methods_agree_on": {"the_stablest_charge": true, "the_sign_from_its_crystal": true, "the_sign_from_the_free_atom": true}, "by_charge": {"0": {"mean_from_its_crystal_eV": {"r²SCAN": -4.38, "r²SCAN+rVV10": -4.63, "PBEsol": -4.11}, "mean_from_the_free_atom_eV": {"r²SCAN": -6.39, "r²SCAN+rVV10": -6.83, "PBEsol": -6.23, "HSE06": -5.86, "DD-PBE0": -5.77}, "r²SCAN_lowest_sites": {"cell 1": {"from_its_crystal_eV": -4.16, "film's_bonds_changed": {"broken": {"As–Se": 2}, "made": {"As–As": 1}}, "neighbours_Å": "Se 3.19, Se 3.30, Se 3.31, Se 3.33, Se 3.54, Se 3.61, As 3.63, Se 3.67, Se 3.68", "guest's_Bader_charge_e": 1.49, "cell's_moment_μB": 0, "atoms_within_3.6_Å_of_the_guest_xyz": "Se -2.43 1.78 -1.05; Se 2.32 -1.28 1.98; Se -0.51 -3.26 0.19; Se 2.76 1.77 -0.63; Se 0.63 1.19 -3.28"}, "cell 2": {"from_its_crystal_eV": -4.6, "film's_bonds_changed": {"broken": {"As–Se": 1, "Se–Se": 1}, "made": {"As–Se": 1}}, "neighbours_Å": "Se 3.24, Se 3.29, Se 3.41, Se 3.45, Se 3.46, Se 3.49, As 3.60, Se 3.62, Se 3.83, Se 3.94", "guest's_Bader_charge_e": 1.48, "cell's_moment_μB": 0, "atoms_within_3.6_Å_of_the_guest_xyz": "Se 0.72 0.31 -3.14; Se 2.13 -2.38 -0.77; Se -2.36 -1.80 -1.67; Se 0.77 2.60 2.13; Se -0.68 -2.90 1.76; Se -2.55 1.53 -1.83; As 0.54 2.96 -1.97"}}}, "+2": {"mean_from_its_crystal_eV": {"r²SCAN": -3.67, "r²SCAN+rVV10": -3.92, "PBEsol": -3.51}, "mean_from_the_free_atom_eV": {"r²SCAN": -5.68, "r²SCAN+rVV10": -6.12, "PBEsol": -5.63, "HSE06": -5.28, "DD-PBE0": -5.12}, "r²SCAN_lowest_sites": {"cell 1": {"from_its_crystal_eV": -3.55, "charge_correction_in_that_eV": 0.68, "film's_bonds_changed": "none", "neighbours_Å": "Se 3.28, Se 3.29, Se 3.37, Se 3.43, Se 3.50, Se 3.54, Se 3.55, As 3.77", "guest's_Bader_charge_e": 1.52, "cell's_moment_μB": 0, "atoms_within_3.6_Å_of_the_guest_xyz": "Se 2.80 1.57 -0.65; Se 2.27 -1.67 1.71; Se 0.55 0.96 -3.19; Se 0.53 2.85 1.85; Se -2.48 2.17 -1.16; Se -2.95 -1.56 1.21; Se -0.28 0.07 3.54"}, "cell 2": {"from_its_crystal_eV": -3.79, "charge_correction_in_that_eV": 0.51, "film's_bonds_changed": {"broken": {"As–Se": 2, "Se–Se": 1}, "made": {"As–Se": 2, "Ge–Se": 1}}, "neighbours_Å": "Se 3.23, Se 3.40, Se 3.40, Se 3.45, Se 3.47, Se 3.53, Se 3.64, As 3.65, Ge 3.73, Se 3.90", "guest's_Bader_charge_e": 1.51, "cell's_moment_μB": 0, "atoms_within_3.6_Å_of_the_guest_xyz": "Se 0.80 0.36 -3.11; Se -2.35 -1.72 -1.74; Se 2.31 -2.35 -0.85; Se 0.73 2.56 2.19; Se -0.82 -2.82 1.84; Se -2.52 1.56 -1.91"}}}}, "charges_with_no_value": {"+1": "In r²SCAN much of the spin lies in the film, away from the guest, in most or all of the cells."}, "doubts": ["Some of these results are doubtful; see the notes after them."], "notes_on_the_results": {"doubts": ["No lower charge than the stablest was tried.", "At charge 0 in cell 1, the guest binds to or undoes a flaw of the cell's own (Ge with 2 bonds), which may hold some of the charge, and may be rarer in a real film.", "At charge 0 in cell 2, the guest binds to or undoes a flaw of the cell's own (Se with 1 bonds, Se with 3 bonds), which may hold some of the charge, and may be rarer in a real film.", "At charge +2 in cell 2, the guest binds to or undoes a flaw of the cell's own (Ge with 3 bonds, Se with 1 bonds, Se with 3 bonds), which may hold some of the charge, and may be rarer in a real film."]}, "run_times": ["the guest's starting places, by geometry alone, 2 runs: 6 to 8 s each on 4 vCPUs (AMD EPYC 9755).", "relaxations with a learned potential, and not DFT, 12 runs (101 atoms): 5 to 16 s each on one shared H100.", "relaxations at each charge, in r²SCAN at the searches' cutoff, in our DFT code, 2 runs (101 atoms): 95 to 96 s each on one H100.", "single points in r²SCAN, then r²SCAN+rVV10, then PBEsol, with the search for lower states, in our DFT code, 6 runs (100 to 101 atoms): 223 to 940 s each on 8 vCPUs (AMD EPYC, AMD EPYC 9755, Intel Xeon).", "single points in HSE06, then DD-PBE0, with the search for lower states, in our DFT code, 2 runs (100 atoms): 1,172 to 3,849 s each on 16 vCPUs (AMD EPYC, Intel Xeon).", "single points in HSE06, then DD-PBE0, with the search for lower states, in our DFT code, 4 runs (101 atoms): 45 to 56 s each on one H100.", "relaxations of the film with the guest taken out, in r²SCAN at the searches' cutoff, in our DFT code, 2 runs (100 atoms): 561 to 708 s each on 4 vCPUs (AMD EPYC 9755).", "relaxations at each charge, in r²SCAN at the searches' cutoff, in our DFT code (101 atoms): 316 s on 4 vCPUs (AMD EPYC 9755).", "single points in r²SCAN, with the search for lower states, in our DFT code (100 atoms): 304 s on 8 vCPUs (AMD EPYC 9755).", "the free atom in r²SCAN, in our DFT code (1 atoms): 441 s on 8 vCPUs (AMD EPYC).", "the free atom in r²SCAN+rVV10, in our DFT code (1 atoms): 303 s on 8 vCPUs (AMD EPYC).", "the free atom in PBEsol, in our DFT code (1 atoms): 15 s on 8 vCPUs (AMD EPYC).", "the free atom in HSE06, in our DFT code (1 atoms): 33 s on 8 vCPUs (AMD EPYC).", "the free atom in DD-PBE0, in our DFT code (1 atoms): 35 s on 8 vCPUs (AMD EPYC 9755).", "the guest's own crystal, relaxed in r²SCAN, in our DFT code (1 atoms): 53 s on 8 vCPUs (AMD EPYC).", "the guest's own crystal, relaxed in r²SCAN+rVV10, in our DFT code (1 atoms): 241 s on 8 vCPUs (AMD EPYC).", "the guest's own crystal, relaxed in PBEsol, in our DFT code (1 atoms): 17 s on 8 vCPUs (AMD EPYC)."]}